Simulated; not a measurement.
{"formula": "TiPd3Sn", "space_group": "Cmcm", "property": "Mössbauer parameters", "of": {"nucleus": "119Sn"}, "method": {"name": "r²SCAN", "program": "dft", "known_error": "In our tests its isomer shifts missed 27 measured ones by 0.12 mm/s on average, and its splittings were typically a quarter off, and too large for tin(II)."}, "notes": ["The parameters are for atoms at rest. Velocities are for the γ ray of 23.87 keV. The splitting has the sign of eQVzz, for the excited level's tabulated quadrupole moment Q of −132 mb (Stone, IAEA, INDC(NDS)-0833, 2021).", "The isomer shift is against CaSnO₃ or SnO₂, from the density at the nucleus by a straight line that is fitted to the measured shifts of 27 sites. How well it ranks similar crystals hasn't been tested.", "Spin–orbit coupling is left out, which can move the gradients at and beside Sn. In our tests it moved some heavy elements' by next to nothing, and Bi's in Bi₂Se₃ by over half."], "structure": {"cell": {"a": 4.696, "b": 14.549, "c": 4.706}, "sites": [["Ti", "4c", 0, 0.1401, 0.25], ["Pd", "4c", 0, 0.5556, 0.25], ["Pd", "4c", 0, 0.7503, 0.25], ["Pd", "4c", 0, 0.9483, 0.25], ["Sn", "4c", 0, 0.3549, 0.25]], "relaxed_in": "r²SCAN", "starting_structure": "a calculated one from the Alexandria database"}, "values": {"sites": {"Sn": {"isomer_shift_mm_per_s": 1.32, "quadrupole_splitting_mm_per_s": -0.22, "Vzz_1e21_V_per_m2": 2.6, "asymmetry": 0.38, "Vzz_axis": "along b (towards a neighbouring Pd)"}}}, "ground_state": {"method": "r²SCAN", "program": "dft", "energy_above_hull_meV_per_atom": 0, "magnetic_order": "none"}, "notes_on_the_results": {"notes": ["By Löwdin's projections, Sn's valence shell holds 1.32 s and 3.05 p electrons, of which the p orbital along the axis of Vzz holds 0.98 electrons, and the two across it 1.03 each on average. These counts move charge from anions to cations, so they compare only between sites with like neighbours, and to about 0.03 electron. In our tests an imbalance of under 0.2 electron followed the gradient poorly. In a few test crystals an s electron was worth about +3.6 mm/s of shift, and a p electron −0.4."]}, "run_times": {"this_property": ["r²SCAN single point with electric field gradients, 2 runs (10 atoms): 15 s (1,200 k-points) and 31 s (2,496 k-points) on 16 vCPUs (AMD EPYC).", "r²SCAN single point (10 atoms, 576 k-points): 50 s on 4 vCPUs (AMD EPYC).", "Together these used 16 vCPU-minutes."]}}